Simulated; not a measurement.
{"formula": "TiV2Pt9", "space_group": "P4/mmm", "property": "Bader charges", "method": {"name": "r²SCAN, with Bader's analysis of the density", "program": "our DFT code", "known_error": "In our tests on over 100 crystals, our DFT code's and VASP's mean charges of an element differed by 0.01 e in the median, and by about 0.3 e at most, in perchlorates, where our DFT code's match a calculation with all the electrons."}, "notes": ["Sites are numbered by element in the order of the structure's list, and are given only where an element's atoms differ by 0.05 e or more.", "A Bader charge is not an oxidation state: in a salt it's usually smaller, and in an alloy it also counts how the atoms share the space.", "Our own script averages the atoms' charges, and gives any maximum of the density on a bond between two like atoms of a non-metal or metalloid to those atoms.", "Electrons between the atoms, as in an electride, count as an atom's unless the density has a maximum there.", "The values leave out spin–orbit coupling.", "The remaining notes are on the crystal's structure and ground state.", "r²SCAN can give a metal moments that are too large, or that the real one lacks, and can choose the wrong order."], "structure": {"cell": {"a": 3.908, "c": 11.727}, "sites": [["Ti", "1a", 0, 0, 0], ["V", "2g", 0, 0, 0.3356], ["Pt", "1c", 0.5, 0.5, 0], ["Pt", "2e", 0, 0.5, 0.5], ["Pt", "2h", 0.5, 0.5, 0.3332], ["Pt", "4i", 0, 0.5, 0.1661]], "relaxed_in": "r²SCAN", "starting_structure": "a calculated one from the Alexandria database"}, "values": {"mean_charges_e": {"Ti": 1.7, "V": 1.4, "Pt": -0.5}, "charges_of_unlike_sites_e": {"Pt1": -0.54, "Pt2": -0.48, "Pt3": -0.48, "Pt4": -0.51}, "mean_basin_volumes_Å3": {"Ti": 8.7, "V": 9.3, "Pt": 16.9}}, "ground_state": {"method": "r²SCAN", "program": "our DFT code", "energy_above_hull_meV_per_atom": 0, "magnetic_order": "ferromagnetic"}, "run_times": {"this_property": ["Our DFT code, r²SCAN single point with Bader charges (12 atoms, 648 k-points, spin-polarised): 84 s on 16 vCPUs (AMD EPYC)."]}}